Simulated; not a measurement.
{"material": "amorphous In₇₁Zn₁₈Ga₁₁ oxide", "family": "amorphous oxide semiconductors", "design": {"base": "In", "second": "Ga", "second_percent": 11, "third": "Zn", "third_percent": 18, "fourth": null, "fourth_percent": 0}, "nominal_atomic_percent": {"Ga": 4.56, "In": 29.46, "O": 58.51, "Zn": 7.47}, "method": "One cell of this glass, which learned potentials quenched from the melt and DFT then relaxed. One cell's values scatter about the glass's. Springs kept the hot anions from pairing. So fast a quench leaves more disorder than a real glass has, and the composition may really crystallise or unmix. VASP then calculated the cells in r²SCAN+rVV10 at one k-point, without spin. A cell counts as relaxed if no force is over 0.15 eV/Å. A learned potential proposes how the ions follow a strain or a field, and directions in which it slides are pinned. That can leave one cell's modulus a fifth too high. The moduli are Voigt's averages, an upper bound. Neighbours are counted within 1.32 times the cation's usual distance to its three nearest anions, and their means are over the cations. The mean bond length averages each kind of bond's median. The formation energy is from the elements' crystals and molecules, whose runs had their own cutoff and k-meshes, with no correction. The electrons' responses are plain r²SCAN's. ε∞ is from our DFT code, by perturbation theory on a 3×3×3 mesh, with the cells as VASP had relaxed them. The ions' part of κ is VASP's, with Born charges from a finite field at one k-point. The spectrum is VASP's, of independent electrons on a 3×3×3 mesh, with the empty bands raised by HSE06's shift. Tauc's line is fitted where α is 30,000 to 200,000 per cm, and no gap is given where it ends well below the cells' lowest transitions. The index is at 633 nm, from our DFT code's ε∞, with that spectrum's dispersion.", "check_against_measurements": {"summary": "Against measurements on dense films and bulk glasses of oxides and oxynitrides, this method's mean error, and its root-mean-square error in a change, were: density 1% low and 5% (45 cases); Young's modulus 18% low and 21% (29 cases); index 1% high and 3% (34 cases); dielectric constant κ 3% low and 37% (76 cases); Tauc gap 13% low and 23% (31 cases, and 1 with no value). Over amorphous materials of all sorts, they were 1% high and 2% for 50 bond lengths, and 1% high and 13% for 53 coordination numbers. No formation energy or thermal conductivity was compared. Those cases had ε∞ from VASP's finite field at one k-point, so the index and κ with our DFT code's ε∞ haven't been compared with measurements.", "properties": {"density": {"bar": "met", "least_change_taken_as_resolved": "12%"}, "Young's modulus": {"bar": "missed, with an error in a change of 21% (23% among films), against a bar of 11% and 64% for predicting no change", "least_change_taken_as_resolved": "26%"}, "refractive index": {"bar": "missed, with an error in a change of 4.1% among films, against a bar of 3.5% and 19% for predicting no change", "least_change_taken_as_resolved": "7%"}, "dielectric constant κ": {"bar": "missed, with an error in a change of 37% (45% among films), against a bar of 15% and 90% for predicting no change", "least_change_taken_as_resolved": "57%"}, "mean bond length": {"bar": "missed, with an error in a change of 2.7% among films, against a bar of 2% and 22% for predicting no change", "least_change_taken_as_resolved": "4%"}, "mean coordination number": {"bar": "missed, with an error in a change of 13% (15% among films), against a bar of 10% and 69% for predicting no change", "least_change_taken_as_resolved": "17%"}}}, "atoms_in_the_cell": {"Ga": 4, "In": 30, "O": 59, "Zn": 8}, "density_g_per_cm3": 6.721, "youngs_modulus_gpa": 116.507, "mean_coordination": 5.357, "mean_bond_length_angstrom": 2.12, "formation_energy_ev_per_atom": -1.785, "static_dielectric_constant": 15.47, "refractive_index": 2.19, "bulk_modulus_gpa": 120.28, "shear_modulus_gpa": 43.52, "electronic_dielectric_constant": 4.506, "hse06_gap_between_levels_at_gamma_ev": 1.902, "failures": [], "structure_from_the_learned_potential": {"cubic_cell_side_angstrom": 10.893, "positions_angstrom": {"Ga": [[6.891, 1.638, 9.11], [6.896, 7.03, 5.565], [8.894, 6.095, 7.959], [7.046, 3.823, 3.788]], "In": [[4.228, 7.641, 7.568], [4.448, 1.79, 4.619], [9.797, 0.914, 7.685], [3.218, 0.344, 2.216], [1.189, 6.117, 6.139], [3.858, 8.835, 4.791], [1.352, 3.253, 3.59], [1.551, 5.804, 1.625], [1.285, 9.106, 7.413], [3.905, 4.013, 7.351], [5.908, 9.682, 10.84], [5.681, 6.367, 1.689], [9.098, 1.05, 3.19], [2.33, 9.706, 10.356], [7.221, 9.222, 7.9], [8.231, 7.325, 0.332], [9.029, 10.557, 0.118], [3.87, 2.052, 10.119], [9.183, 3.484, 0.778], [9.925, 3.552, 5.887], [2.08, 1.406, 7.425], [9.786, 5.554, 3.234], [6.715, 9.572, 3.211], [0.684, 4.119, 8.851], [0.505, 9.031, 2.282], [4.212, 5.489, 4.383], [3.241, 5.895, 9.871], [6.28, 4.587, 9.674], [0.287, 7.613, 10.114], [9.376, 8.976, 5.296]], "O": [[10.355, 5.185, 7.308], [8.133, 7.433, 6.943], [3.016, 0.313, 9.062], [7.758, 9.134, 9.965], [7.346, 10.847, 1.52], [3.543, 3.74, 5.341], [6.352, 2.642, 5.086], [9.454, 6.677, 9.599], [9.823, 8.711, 0.814], [3.153, 6.875, 5.687], [10.558, 2.06, 4.378], [1.634, 8.02, 0.777], [4.412, 4.064, 10.723], [8.599, 5.531, 1.497], [0.699, 0.062, 6.583], [6.454, 6.354, 10.665], [7.91, 2.735, 2.533], [5.706, 8.346, 6.154], [4.856, 1.891, 2.459], [0.452, 4.74, 4.795], [2.652, 2.986, 8.722], [8.617, 0.901, 9.373], [6.051, 5.413, 5.554], [0.286, 2.532, 7.395], [5.259, 9.067, 8.834], [6.598, 8.28, 1.548], [5.652, 0.929, 10.382], [2.449, 9.34, 3.256], [3.926, 1.319, 6.568], [6.457, 0.374, 7.629], [2.139, 5.287, 7.794], [1.213, 5.609, 10.424], [8.912, 10.066, 6.969], [0.399, 9.561, 9.256], [7.333, 2.976, 10.647], [2.659, 2.124, 0.956], [2.807, 4.614, 2.847], [0.18, 7.939, 6.131], [7.884, 7.915, 4.223], [9.854, 1.263, 1.269], [8.514, 4.654, 4.611], [3.231, 9.434, 6.721], [10.703, 2.958, 10.293], [4.022, 9.751, 0.829], [2.511, 7.88, 8.984], [0.086, 4.118, 2.079], [7.883, 10.821, 4.452], [10.427, 10.109, 3.797], [3.675, 6.465, 0.96], [4.725, 5.733, 8.382], [8.471, 2.299, 6.724], [5.651, 4.646, 2.858], [1.345, 10.728, 1.073], [7.662, 4.802, 8.114], [5.695, 2.985, 8.289], [2.355, 1.403, 3.903], [4.656, 7.362, 3.373], [0.351, 6.973, 2.942], [4.909, 10.465, 3.914]], "Zn": [[6.864, 3.779, 6.703], [7.235, 0.966, 5.935], [0.781, 1.713, 0.573], [4.07, 3.567, 1.727], [6.522, 1.778, 1.319], [0.837, 0.406, 4.657], [3.418, 8.179, 1.915], [4.536, 10.7, 7.731]]}}, "structure_relaxed_by_dft": {"cubic_cell_side_angstrom": 10.865, "positions_angstrom": {"Ga": [[6.888, 1.635, 9.088], [6.875, 6.989, 5.544], [8.875, 6.075, 7.934], [7.025, 3.804, 3.775]], "In": [[4.214, 7.62, 7.546], [4.427, 1.782, 4.6], [9.786, 0.907, 7.675], [3.207, 0.353, 2.2], [1.181, 6.1, 6.097], [3.85, 8.83, 4.783], [1.306, 3.237, 3.549], [1.535, 5.801, 1.63], [1.267, 9.087, 7.399], [3.898, 4.031, 7.314], [5.9, 9.647, 10.806], [5.693, 6.343, 1.678], [9.049, 1.008, 3.166], [2.338, 9.685, 10.327], [7.214, 9.194, 7.883], [8.218, 7.314, 0.327], [9.052, 10.525, 0.114], [3.876, 2.058, 10.082], [9.162, 3.47, 0.79], [9.886, 3.536, 5.867], [2.083, 1.412, 7.395], [9.718, 5.591, 3.244], [6.687, 9.524, 3.21], [0.687, 4.118, 8.821], [0.516, 9.009, 2.285], [4.18, 5.482, 4.357], [3.239, 5.873, 9.864], [6.267, 4.579, 9.649], [0.303, 7.593, 10.078], [9.347, 8.951, 5.273]], "O": [[10.337, 5.175, 7.275], [8.105, 7.417, 6.924], [3.012, 0.32, 9.036], [7.758, 9.116, 9.941], [7.386, 10.824, 1.558], [3.517, 3.723, 5.317], [6.334, 2.612, 5.067], [9.441, 6.647, 9.579], [9.815, 8.671, 0.824], [3.137, 6.866, 5.657], [10.5, 2.049, 4.357], [1.641, 7.989, 0.783], [4.411, 4.062, 10.703], [8.517, 5.532, 1.519], [0.699, 0.06, 6.563], [6.436, 6.363, 10.61], [7.901, 2.726, 2.531], [5.694, 8.335, 6.12], [4.847, 1.889, 2.45], [0.43, 4.722, 4.766], [2.654, 2.993, 8.692], [8.611, 0.898, 9.36], [5.98, 5.39, 5.576], [0.289, 2.531, 7.366], [5.245, 9.021, 8.822], [6.583, 8.266, 1.535], [5.648, 0.914, 10.373], [2.447, 9.333, 3.255], [3.92, 1.303, 6.539], [6.449, 0.361, 7.621], [2.141, 5.296, 7.764], [1.211, 5.582, 10.404], [8.917, 10.026, 6.967], [0.379, 9.569, 9.246], [7.323, 2.977, 10.624], [2.652, 2.129, 0.942], [2.779, 4.604, 2.844], [0.168, 7.916, 6.115], [7.887, 7.841, 4.186], [9.848, 1.273, 1.267], [8.461, 4.668, 4.627], [3.218, 9.405, 6.713], [10.662, 2.956, 10.246], [4.021, 9.728, 0.832], [2.482, 7.861, 8.971], [0.048, 4.147, 2.064], [7.863, 10.739, 4.466], [10.39, 10.085, 3.777], [3.685, 6.439, 0.97], [4.72, 5.727, 8.367], [8.442, 2.282, 6.722], [5.625, 4.637, 2.859], [1.345, 10.697, 1.062], [7.643, 4.778, 8.089], [5.665, 2.969, 8.278], [2.335, 1.409, 3.881], [4.681, 7.361, 3.374], [0.353, 6.968, 2.97], [4.901, 10.457, 3.908]], "Zn": [[6.843, 3.746, 6.68], [7.213, 0.946, 5.918], [0.782, 1.708, 0.539], [4.055, 3.565, 1.729], [6.51, 1.765, 1.316], [0.828, 0.405, 4.643], [3.429, 8.155, 1.918], [4.533, 10.669, 7.711]]}}, "run_times": ["r²SCAN response to a field in our DFT code, 4 runs (99 to 101 atoms): 27 to 36 s each on one H100."]}